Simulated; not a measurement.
{"formula": "Ba3Si2B6O16", "space_group": "P-1", "property": "electric field gradients and quadrupole couplings", "method": {"name": "r²SCAN", "program": "dft", "known_error": "In our tests on 74 crystals, 83 quadrupole couplings of various elements lay typically 10% from the measured ones, and within 25% four times in five, though small ones can be far off."}, "notes": ["The gradients are for atoms at rest. Vzz is the tensor's principal value of largest size. A coupling is the size of eQVzz/h, for the isotope's tabulated quadrupole moment Q (Stone, IAEA, INDC(NDS)-0833, 2021). A site's number counts its element's sites in the structure's order.", "The remaining notes are on the crystal's structure and ground state.", "The gap in r²SCAN is typically 20 to 30% too narrow, by our tests."], "caution": "Some of these results are doubtful; see the notes after them.", "values": {"sites": {"Ba1": {"Vzz_1e21_V_per_m2": 16.3, "asymmetry": 0.65, "isotope": "137Ba", "quadrupole_coupling_size_MHz": 92.9, "highest_NQR_line_MHz": 49.6}, "Ba2": {"Vzz_1e21_V_per_m2": -5.27, "asymmetry": 0.79, "isotope": "137Ba", "quadrupole_coupling_size_MHz": 30.1, "highest_NQR_line_MHz": 16.6}, "Si": {"Vzz_1e21_V_per_m2": -1.3, "asymmetry": 0.75}, "B1": {"Vzz_1e21_V_per_m2": -0.36, "asymmetry": 0.77, "Vzz_axis": "at 30° to its shortest bond (to O)", "isotope": "11B", "quadrupole_coupling_size_MHz": 0.348, "highest_NQR_line_MHz": 0.191}, "B2": {"Vzz_1e21_V_per_m2": 2.76, "asymmetry": 0.36, "Vzz_axis": "at 88° to its shortest bond (to O)", "isotope": "11B", "quadrupole_coupling_size_MHz": 2.71, "highest_NQR_line_MHz": 1.38}, "B3": {"Vzz_1e21_V_per_m2": -0.44, "asymmetry": 0.95, "Vzz_axis": "at 17° to its shortest bond (to O)", "isotope": "11B", "quadrupole_coupling_size_MHz": 0.434, "highest_NQR_line_MHz": 0.248}, "O1": {"Vzz_1e21_V_per_m2": 9.24, "asymmetry": 0.29, "isotope": "17O", "quadrupole_coupling_size_MHz": 5.72, "highest_NQR_line_MHz": 1.69}, "O2": {"Vzz_1e21_V_per_m2": -6.29, "asymmetry": 0.2, "isotope": "17O", "quadrupole_coupling_size_MHz": 3.89, "highest_NQR_line_MHz": 1.16}, "O3": {"Vzz_1e21_V_per_m2": 8.02, "asymmetry": 0.38, "isotope": "17O", "quadrupole_coupling_size_MHz": 4.96, "highest_NQR_line_MHz": 1.45}, "O4": {"Vzz_1e21_V_per_m2": 8.67, "asymmetry": 0.35, "isotope": "17O", "quadrupole_coupling_size_MHz": 5.37, "highest_NQR_line_MHz": 1.57}, "O5": {"Vzz_1e21_V_per_m2": 9.36, "asymmetry": 0.92, "isotope": "17O", "quadrupole_coupling_size_MHz": 5.79, "highest_NQR_line_MHz": 1.55}, "O6": {"Vzz_1e21_V_per_m2": 9.84, "asymmetry": 0.47, "isotope": "17O", "quadrupole_coupling_size_MHz": 6.09, "highest_NQR_line_MHz": 1.76}, "O7": {"Vzz_1e21_V_per_m2": 8.96, "asymmetry": 0.47, "isotope": "17O", "quadrupole_coupling_size_MHz": 5.55, "highest_NQR_line_MHz": 1.6}, "O8": {"Vzz_1e21_V_per_m2": 8.66, "asymmetry": 0.26, "isotope": "17O", "quadrupole_coupling_size_MHz": 5.36, "highest_NQR_line_MHz": 1.59}}}, "structure": {"cell": {"a": 5.032, "b": 7.573, "c": 8.547, "alpha": 77.18, "beta": 77.73, "gamma": 87.36}, "sites": [["Ba", "1a", 0, 0, 0], ["Ba", "2i", 0.121, 0.5799, 0.7342], ["Si", "2i", 0.2594, 0.174, 0.5595], ["B", "2i", 0.3162, 0.7597, 0.296], ["B", "2i", 0.4688, 0.3046, 0.9755], ["B", "2i", 0.4784, 0.0914, 0.253], ["O", "2i", 0.028, 0.7263, 0.3884], ["O", "2i", 0.2001, 0.3242, 0.9944], ["O", "2i", 0.2789, 0.9723, 0.6723], ["O", "2i", 0.2847, 0.1785, 0.3665], ["O", "2i", 0.3555, 0.639, 0.1784], ["O", "2i", 0.3648, 0.9451, 0.2051], ["O", "2i", 0.4043, 0.7718, 0.8955], ["O", "2i", 0.4978, 0.7057, 0.415]], "relaxed_in": "r²SCAN", "starting_structure": "a measured one from the Crystallography Open Database"}, "ground_state": {"method": "r²SCAN", "program": "dft", "energy_above_hull_meV_per_atom": 0, "magnetic_order": "none"}, "notes_on_the_results": {"notes": ["By Löwdin's projections, B1's p orbital along the axis of Vzz holds 0.59 electrons, and the two across it 0.58 each on average; B2's p orbital along the axis of Vzz holds 0.50 electrons, and the two across it 0.64 each on average; B3's p orbital along the axis of Vzz holds 0.61 electrons, and the two across it 0.58 each on average. These counts move charge from anions to cations, so they compare only between sites with like neighbours, and to about 0.03 electron. So small an imbalance says little about the gradient.", "Where the asymmetry is near 1, Vzz's sign and axis say little."]}, "run_times": {"this_property": ["r²SCAN single point with electric field gradients (27 atoms, 140 k-points): 13 s on 16 vCPUs (AMD EPYC).", "r²SCAN single point (27 atoms, 140 k-points): 14 s on 16 vCPUs (AMD EPYC).", "Together these used 7.2 vCPU-minutes."]}}